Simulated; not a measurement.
{"formula": "SrPtPuO6", "space_group": "P-31c", "property": "a calculation that gave no result", "of": {"calculation": "an absorption spectrum", "settings": {"gap": "HSE06", "wavelength": 589, "thickness": 500}}, "method": {"name": "an absorption spectrum, for the crystal as relaxed in r²SCAN", "program": "dft"}, "notes": ["The remaining notes are on the crystal's structure and ground state.", "A partly filled 5f shell has several states in r²SCAN, and a calculation can end in one that is up to 0.1 eV per atom above the lowest, with another gap and another ranking of the magnetic orders.", "With moments on an open 5f shell, the gap in r²SCAN was typically one to two thirds of HSE06's in our tests, both without spin–orbit coupling, which may narrow them.", "r²SCAN can choose the wrong magnetic order, or give one to a crystal that really has none."], "caution": "The crystal's structure or ground state is in some doubt; see the notes after the results.", "structure": {"cell": {"a": 5.311, "c": 11.055}, "sites": [["Sr", "2b", 0, 0, 0], ["Pt", "2c", "1/3", "2/3", 0.25], ["Pu", "2d", "2/3", "1/3", 0.25], ["O", "12i", 0.0094, 0.3632, 0.1479]], "relaxed_in": "r²SCAN", "starting_structure": "a calculated one from the Alexandria database"}, "ground_state": {"method": "r²SCAN", "program": "dft", "energy_above_hull_meV_per_atom": 72, "magnetic_order": "ferromagnetic", "kind_of_order_is_decided_in_this_method": false}, "notes_on_the_results": {"notes": ["The electrons settled in another state when the spectrum was calculated.", "The remaining notes are on the crystal's structure and ground state.", "The ground state's moments on plutonium are the spins alone, without the orbital moments that spin–orbit coupling brings. The real moments on plutonium, and their order, may be quite different, or they may vanish.", "The magnetic order is undecided, since the lowest states are too close to rank with confidence.", "A distortion to a lower symmetry strains the crystal by up to 0.2% and shifts atoms by up to 0.03 Å, which is averaged out in the structure that is given."]}, "run_times": {"this_calculation": ["r²SCAN single point with independent-particle optics (18 atoms, 147 k-points, 1 k-point for the optics, 68 empty bands, spin-polarised): 35 s on 16 vCPUs (AMD EPYC)."]}}